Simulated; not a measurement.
{"formula": "Y4Pt2Ag", "space_group": "R-3m", "property": "electric field gradients and quadrupole couplings", "method": {"name": "r²SCAN", "program": "dft", "known_error": "These runs use's own PAW data, which differ from the ground state's."}, "notes": ["The gradients are for atoms at rest. Vzz is the tensor's principal value of largest size. A site's number counts its element's sites in the structure's order.", "Spin–orbit coupling is left out, which can move the gradients at and beside Pt. In our tests it moved some heavy elements' by next to nothing, and Bi's in Bi₂Se₃ by over half.", "We haven't compared a gradient at Pt with measurement, so the known error doesn't cover it."], "caution": "Some of these results are doubtful; see the notes after them.", "values": {"sites": {"Y1": {"Vzz_1e21_V_per_m2": -5.36, "asymmetry": 0.0}, "Y2": {"Vzz_1e21_V_per_m2": 5.03, "asymmetry": 0.0}, "Pt": {"Vzz_1e21_V_per_m2": 1.15, "asymmetry": 0.0, "Vzz_axis": "along c (towards a neighbouring Y)"}, "Ag": {"Vzz_1e21_V_per_m2": null}}}, "structure": {"cell": {"a": 4.944, "c": 24.053}, "sites": [["Y", "6c", 0, 0, 0.1277], ["Y", "6c", 0, 0, 0.3784], ["Pt", "6c", 0, 0, 0.2494], ["Ag", "3a", 0, 0, 0]], "relaxed_in": "r²SCAN", "starting_structure": "a calculated one from the Alexandria database"}, "ground_state": {"method": "r²SCAN", "program": "dft", "energy_above_hull_meV_per_atom": 55, "magnetic_order": "none"}, "notes_on_the_results": {"notes": ["In 10²¹ V/m², Vzz comes out as −0.02 (asymmetry 0.00) at Ag. That isn't given as a value, since it changes much with the k-points.", "At Pt, a coarser mesh of k-points changes the gradient by 6%.", "By Löwdin's projections in the DFT code, Pt's d orbitals hold 9.00 electrons, and dxy + dx²−y² − (dxz + dyz)/2 − dz² is 0.00, with z along the axis of Vzz. These counts move charge from anions to cations, so they compare only between sites with like neighbours, and to about 0.03 electron. A positive imbalance makes Vzz more positive, but uneven p orbitals, which aren't counted, often outweigh it.", "The gradient at Pt is what is left of large parts that cancel.", "At Y1 and Y2, a coarser mesh of k-points may change the gradient by up to a quarter, or by 0.04 × 10²¹ V/m² where it is small."]}, "run_times": {"this_property": ["r²SCAN single point with electric field gradients (7 atoms, 2,704 k-points): 41 s on 4 vCPUs (Intel Xeon).", "r²SCAN single point with electric field gradients on a coarser k-mesh as a check (7 atoms, 1,323 k-points): 74 s on 4 vCPUs (Intel Xeon).", "r²SCAN single point (7 atoms, 500 k-points): 15 s on 4 vCPUs (AMD EPYC).", "Together these used 8.7 vCPU-minutes."]}}